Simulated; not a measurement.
{"formula": "MgIn2VO6", "space_group": "P1", "property": "Bader charges", "method": {"name": "r²SCAN+U (U = 1 eV on V), with Bader's analysis of the density", "program": "our DFT code", "known_error": "In our tests on over 100 crystals, our DFT code's and VASP's mean charges of an element differed by 0.01 e in the median, and by about 0.3 e at most, in perchlorates, where our DFT code's match a calculation with all the electrons."}, "notes": ["Sites are numbered by element in the order of the structure's list, and are given only where an element's atoms differ by 0.05 e or more.", "A Bader charge is not an oxidation state: in a salt it's usually smaller, and in an alloy it also counts how the atoms share the space.", "Our own script averages the atoms' charges, and gives any maximum of the density on a bond between two like atoms of a non-metal or metalloid to those atoms.", "The remaining notes are on the crystal's structure and ground state.", "r²SCAN+U can choose the wrong magnetic order, or give one to a crystal that really has none.", "A U can give moments to a compound with one d electron that really has none, as it does the metal SrVO₃, and VO₂, whose ions really pair."], "caution": "The crystal's structure or ground state is in some doubt; see the notes after the results.", "values": {"mean_charges_e": {"Mg": 1.76, "In": 1.96, "V": 2.23, "O": -1.32}, "charges_of_unlike_sites_e": {"O1": -1.35, "O2": -1.24, "O3": -1.34, "O4": -1.32, "O5": -1.35, "O6": -1.3}, "mean_basin_volumes_Å3": {"Mg": 4.7, "In": 11.9, "V": 7.0, "O": 12.8}}, "structure": {"cell": {"a": 5.227, "b": 5.296, "c": 5.541, "alpha": 61.62, "beta": 89.63, "gamma": 60.68}, "sites": [["Mg", "1a", 0, 0, 0], ["In", "1a", 0.2897, 0.4306, 0.8494], ["In", "1a", 0.78, 0.4452, 0.3431], ["V", "1a", 0.4955, 0.0069, 0.4854], ["O", "1a", 0.1293, 0.5046, 0.1973], ["O", "1a", 0.2446, 0.9206, 0.6848], ["O", "1a", 0.3777, 0.9257, 0.1981], ["O", "1a", 0.6217, 0.1654, 0.6892], ["O", "1a", 0.7024, 0.1791, 0.2002], ["O", "1a", 0.8607, 0.5446, 0.6773]], "relaxed_in": "r²SCAN+U (U = 1 eV on V)", "starting_structure": "a calculated one from the Alexandria database"}, "ground_state": {"method": "r²SCAN+U", "program": "our DFT code", "energy_above_hull_meV_per_atom": 65, "magnetic_order": "ferromagnetic", "kind_of_order_is_decided_in_this_method": false}, "notes_on_the_results": {"notes": ["The remaining notes are on the crystal's structure and ground state.", "The magnetic order is undecided, since the lowest states are too close to rank with confidence.", "The gap depends on the order: in r²SCAN+U and on the same k-points, another state, with opposed spins and no net moment, has a gap that is 0.15 eV wider."]}, "run_times": {"this_property": ["Our DFT code, r²SCAN+U single point with Bader charges (10 atoms, 384 k-points, spin-polarised): 39 s on 16 vCPUs (AMD EPYC)."]}}